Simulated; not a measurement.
{"formula": "Y2In3Ga2", "space_group": "Cmmm", "property": "Bader charges", "method": {"name": "r²SCAN, with Bader's analysis of the density", "program": "our DFT code", "known_error": "In our tests on over 100 crystals, our DFT code's and VASP's mean charges of an element differed by 0.01 e in the median, and by about 0.3 e at most, in perchlorates, where our DFT code's match a calculation with all the electrons."}, "notes": ["Sites are numbered by element in the order of the structure's list, and are given only where an element's atoms differ by 0.05 e or more.", "A Bader charge is not an oxidation state: in a salt it's usually smaller, and in an alloy it also counts how the atoms share the space.", "Our own script averages the atoms' charges, and gives any maximum of the density on a bond between two like atoms of a non-metal or metalloid to those atoms.", "Electrons between the atoms, as in an electride, count as an atom's unless the density has a maximum there."], "values": {"mean_charges_e": {"Y": 1.56, "In": -0.33, "Ga": -1.07}, "charges_of_unlike_sites_e": {"In1": -0.28, "In2": -0.35}, "mean_basin_volumes_Å3": {"Y": 17.4, "In": 28.4, "Ga": 23.4}}, "structure": {"cell": {"a": 4.032, "b": 19.451, "c": 4.25}, "sites": [["Y", "4i", 0, 0.1688, 0], ["In", "2a", 0, 0, 0], ["In", "4j", 0, 0.4245, 0.5], ["Ga", "4j", 0, 0.286, 0.5]], "relaxed_in": "r²SCAN", "starting_structure": "a calculated one from the Alexandria database"}, "ground_state": {"method": "r²SCAN", "program": "our DFT code", "energy_above_hull_meV_per_atom": 92, "magnetic_order": "none"}, "run_times": {"this_property": ["Our DFT code, r²SCAN single point with Bader charges (7 atoms, 560 k-points): 23 s on 4 vCPUs (AMD EPYC)."]}}